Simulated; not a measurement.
{"formula": "Mg6NiO8", "space_group": "Fm-3m", "property": "magnetic ground state among collinear orders", "method": {"name": "r²SCAN+U (U = 2.4 eV on Ni)", "program": "dft", "known_error": "On oxides and halides with a U in our tests, it told rightly whether a magnet has a net moment or is an antiferromagnet in 158 of 184, missed measured ordered moments by 0.3 μB on average, and gave an order to 10 of 11 that really have none. Its competing phases and elements may have used one too. Put on one zero, their energies agreed within 0.13 meV per atom in nine of ten, but about one magnetic run in fifty ended in another state."}, "notes": ["In a compound of low-spin Fe, Co or Ni without moments, the gap in r²SCAN+U can be too wide as well as too narrow."], "values": {"magnetic_order": "none", "kind_of_order_is_decided_in_this_method": true, "net_moment_μB_per_formula_unit": 0.0}, "structure": {"cell": {"a": 8.327}, "sites": [["Mg", "24d", 0, 0.25, 0.25], ["Ni", "4a", 0, 0, 0], ["O", "8c", 0.25, 0.25, 0.25], ["O", "24e", 0.2275, 0, 0]], "relaxed_in": "r²SCAN+U (U = 2.4 eV on Ni)", "starting_structure": "a calculated one from the Alexandria database"}, "ground_state": {"method": "r²SCAN+U", "program": "dft", "energy_above_hull_meV_per_atom": 0}, "notes_on_the_results": {"notes": ["No lower state came from starting with parallel spins."]}}